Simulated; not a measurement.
{"formula": "Ca2Ag3Zn4Al", "space_group": "P-4m2", "property": "orbital make-up of the electronic states", "method": {"name": "r²SCAN, with Löwdin's projections of the states", "program": "our DFT code", "known_error": "In our tests on 61 crystals, our DFT code and VASP agreed within 0.05 eV on a centre and 1 point on a share nine times in ten, but another choice of orbitals often changes a share by 10 to 60% of itself, and typically moves a centre by 0.1 eV, or by 0.3 for an early metal's d and 0.7 for a metal's p."}, "notes": ["Our DFT code projects the states on free atoms' orbitals, made orthogonal by Löwdin's method, and our own script averages over energy, so counts and shares are approximate.", "A shell's centre is the mean energy of the middle 80% of its filled states, over all its element's atoms, and its marks are the means around their 10% and 90% points. Its count includes its share of the bonds, so a formally empty shell has one too.", "In our tests against measurement (in arXiv:1505.05245 and arXiv:2007.11150), r²SCAN put the d states of Zn and Cd 1.6 to 3.2 eV too high.", "Energies are from the Fermi level, and states are counted down to −12 eV, or −17 for Zn 3d and Al 3p. A shell may have gaps between its marks, so its centre is a mean and needn't be a level. Weight in a distant band can pull a mark far out, and the centre too.", "Densities of states are of both spins, and are converged to about 5%, except beside narrow peaks and in dips. Those at the Fermi level are averaged over about 0.1 eV, so beside a steep edge they take in its tail.", "The empty d shell of Ca is projected on for the shares, and not for the counts.", "The d shell of Ca is wide enough to take in part of the neighbours' states, so its weight at the Fermi level can be too high."], "caution": "Some of these results are doubtful; see the notes after them.", "values": {"filled_shells": {"Ag 4d": {"electrons_per_atom": 9.9, "centre_eV": -5.28, "lower_mark_eV": -6.4, "upper_mark_eV": -4.6}, "Zn 3d": {"electrons_per_atom": 10.0, "centre_eV": -7.53, "lower_mark_eV": -7.8, "upper_mark_eV": -7.0}, "Al 3p": {"electrons_per_atom": 3.2, "centre_eV": -2.66, "lower_mark_eV": -6.6, "upper_mark_eV": -0.4}}, "states_at_the_fermi_level_per_eV_per_atom": 0.46, "mean_states_per_eV_per_atom_in_ranges_from_the_fermi_level": {"−1.5 to 0 eV": 0.38, "−0.3 to 0 eV": 0.45, "0 to 0.3 eV": 0.44, "0 to 1.5 eV": 0.42}, "shares_at_the_fermi_level_percent": {"Ca 3d": 26, "Al 3p": 16, "Ag 4d": 3, "Zn 3d": 1, "the rest": 54}, "states_at_the_fermi_level_per_eV_per_atom_of_its_element": {"Ca 3d": 0.61, "Ag 4d": 0.047, "Zn 3d": 0.007, "Al 3p": 0.75}}, "structure": {"cell": {"a": 4.143, "c": 11.593}, "sites": [["Ca", "2g", 0, 0.5, 0.2442], ["Ag", "1a", 0, 0, 0], ["Ag", "2g", 0, 0.5, 0.6403], ["Zn", "1c", 0.5, 0.5, 0.5], ["Zn", "1d", 0, 0, 0.5], ["Zn", "2g", 0, 0.5, 0.8613], ["Al", "1b", 0.5, 0.5, 0]], "relaxed_in": "r²SCAN", "starting_structure": "a calculated one from the Alexandria database"}, "ground_state": {"method": "r²SCAN", "program": "our DFT code", "energy_above_hull_meV_per_atom": 60, "magnetic_order": "none"}, "notes_on_the_results": {"notes": ["Within 1.5 eV of the Fermi level the density of states, per eV and atom and averaged over about 0.1 eV, is highest (0.47) at −0.10 eV. Within 1.5 eV of the Fermi level it is lowest (0.32) at −0.60 eV.", "The rest of the states lies in shells that aren't named, such as most elements' outer s, or in no orbital, as between the atoms. At the Fermi level it is so large that the named shells are a poor description. Most metals' empty p shells aren't projected on, so their neighbours' counts and shares take in part of that weight."]}, "run_times": {"this_property": ["Our DFT code, r²SCAN single point with density of states, 2 runs (10 atoms, 243 k-points, 1,536-point k-mesh for the density of states): 26 to 34 s each on 16 vCPUs.", "Of these, the runs added for the analysis of the shells (methods run: r²SCAN) used 6.9 vCPU-minutes.", "Of these, the runs added for the analysis of the Fermi level (methods run: r²SCAN) used 9.1 vCPU-minutes.", "A calculation may also rest on runs that weren't added for it."]}}